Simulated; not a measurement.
{"formula": "ZrGaGe", "space_group": "Cmcm", "property": "relaxed structure and formation energy", "method": {"name": "r²SCAN", "program": "dft", "known_error": "On alloys and other crystals with few anions or none in our tests, it missed measured formation enthalpies by 0.05 eV per atom and volumes by 1.5% on average. Its competing phases and elements may have used one too. Put on one zero, their energies agreed within 0.13 meV per atom in nine of ten, but about one magnetic run in fifty ended in another state."}, "notes": ["A learned potential took the relaxation's first steps, and DFT finished it. No distortion of lower symmetry was looked for, except any that an order of spins or orbitals brings, so the crystal may be unstable against one.", "The hull is built from a list of measured and predicted phases of these elements, in the same method. Most of those were relaxed by a learned potential and then loosely by DFT, which in a few left the potential's cell as it was.", "In our tests the cohesive energies of 22 transition metals missed by 0.4 eV per atom on average, and a compound carries its elements' errors in proportion.", "The states at the Fermi level are averaged over about 0.1 eV.", "The formation energy is relative to ω-Zr (lower in r²SCAN than its usual form), α-Ga and diamond Ge.", "Our list of phases has no other structure of this formula, so none was compared."], "structure": {"cell": {"a": 3.845, "b": 14.893, "c": 3.809}, "sites": [["Zr", "4c", 0, 0.0966, 0.25], ["Ga", "4c", 0, 0.7518, 0.25], ["Ge", "4c", 0, 0.434, 0.25]], "relaxed_in": "r²SCAN", "before_relaxation": {"source": "a calculated one from the Alexandria database", "space_group": "Cmcm", "cell": {"a": 3.863, "b": 14.921, "c": 3.846}, "sites": [["Zr", "4c", 0, 0.0963, 0.25], ["Ga", "4c", 0, 0.7517, 0.25], ["Ge", "4c", 0, 0.4327, 0.25]]}}, "values": {"formation_energy_eV_per_atom": -0.604, "energy_above_hull_meV_per_atom": 35, "cohesive_energy_eV_per_atom": 4.74, "band_gap_eV": 0.0, "states_at_fermi_level_per_eV_per_atom": 0.4, "unenhanced_sommerfeld_coefficient_mJ_per_K2_per_mol_of_atoms": 0.95, "density_g_per_cm3": 7.11, "volume_Å3_per_atom": 18.18, "magnetic_order": "none", "dimensions_of_bonding": 3, "is_polar": false, "nearest_neighbours_Å": {"Ga–Ga": 2.71, "Ge–Ge": 2.74, "Zr–Ge": 2.74}, "neighbours": {"Zr": "6 Ge (4 at 2.74 and 2 at 3.09 Å), 4 Ga (2 at 2.95 and 2 at 3.01 Å) and 2 Zr at 3.45 Å", "Ga": "4 Ga at 2.71 Å and 4 Zr (2 at 2.95 and 2 at 3.01 Å)", "Ge": "2 Ge at 2.74 Å and 6 Zr (4 at 2.74 and 2 at 3.09 Å)"}, "shortest_distances_of_other_pairs_Å": {"Ga–Ge": 3.32}, "lowest_mixture_of_other_formulas": [{"formula": "Zr2GaGe3", "space_group": "Amm2", "share_of_atoms": 0.667, "formation_energy_eV_per_atom": -0.638, "structure_is_by_analogy": true}, {"formula": "ZrGa2", "space_group": "Imma", "share_of_atoms": 0.333, "formation_energy_eV_per_atom": -0.642, "structure_is_from": "our own calculations"}], "energy_above_that_mixture_meV_per_atom": 35}, "notes_on_the_results": {"notes": ["The ZrGa₂ in the mixture lies 26 meV per atom below a measured form, which is in space group Cmmm (COD 1522709).", "The relaxed crystal is itself among the listed phases, one from Alexandria.", "No lower state came from starting with parallel or opposed spins."]}, "run_times": {"relaxation_and_ground_state": ["The learned potential PET-MAD, first guess at the structure, which DFT may not use (6 atoms): 13 s on 4 vCPUs (Intel Xeon).", "r²SCAN single point, 11 runs: from 8 s (6 atoms, 270 k-points, light settings) to 23 s (12 atoms, 160 k-points, spin-polarised, light settings) on 4 vCPUs, summing to 2.3 min.", "r²SCAN single point, 3 runs (12 atoms, spin-polarised, light settings): from 9 s (168 k-points) to 11 s (192 k-points) on 16 vCPUs (AMD EPYC), summing to 29 s.", "r²SCAN relaxation (6 atoms, 384 k-points, 7 steps): 20 s on 4 vCPUs (AMD EPYC).", "r²SCAN relaxation (6 atoms, 800 k-points, 5 steps): 13 s on 16 vCPUs (AMD EPYC).", "r²SCAN single point with band energies (6 atoms, 400 k-points, bands at 330 k-points): 10 s on 16 vCPUs (AMD EPYC).", "Together these used 25 vCPU-minutes."]}}